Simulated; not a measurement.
{"material": "Sb(0001) on Mo₂N(101) (anti-anatase structure)", "family": "metal films on conducting carbides and nitrides", "design": {"metal": "Sb(0001)", "substrate": "Mo2N(101)"}, "interface": "Sb(0001) on Mo₂N(101) (anti-anatase structure)", "metal_structure": "α-arsenic", "model": "A clean film on a clean face, at 0 K. It is strained to a common cell with at least six of its atoms to a layer, and never to a smaller one or a multiple of that, even where the two lattices match, so it usually meets the face at many different sites. The work of adhesion is the work to part them, or twice the metal's surface energy if that is less. The contact angle follows from it by the Young–Dupré equation.", "method": "r²SCAN+rVV10 with PAW at 450 eV, in the DFT code. The learned potential PET-MAD searched for the face's reconstruction and the film's placing, and DFT relaxed the lowest that it found, with the ceramic's lower half held and the film's outer layers rigid. There is no dipole correction. Each material's crystal and surface energy, and an insulator's band edges, were calculated once beforehand, and aren't among this design's timed runs.", "check_against_measurements": {"summary": "The work of adhesion was compared with published wetting, mostly read at second hand (Samsonov 1980, Xiao 1996, Nicholas 1998, Frage 2002, and others). Nearly all is of liquid drops, whose works were divided by 0.78, the median ratio of the liquids' measured tensions to the calculated surface energies. Only six pairs on these crystals were scored, too few for a verdict. Changes between Ag, Cu, Co and Ni on TiN were 0.89 J/m² off, against 1.68 for predicting none. The one change of substrate was 2.7 J/m² off, against a single doubtful angle for Co on ZrN, so the least change is supported only for a change of metal. On TiN and TiC, Ag, Cu, Co and Sn came out 0.5 to 1.2 J/m² too high. Pairs that reacted in the laboratory or were disputed were left out, though some are allowed here, such as Co on TiC. The angle was not scored, and the height is unchecked. Those six are all on the rock salt structure. Two that were found later, Cu on Mo₂C and Ag on Ti₂SnC, were missed by 0.1 and 0.2 J/m². The second was calculated to wet fully, so its value is just twice silver's surface energy. The other structures are unchecked, as are films of Sb, Bi and compounds.", "properties": {"work of adhesion": {"bar": "missed, with an error in a change of 1.30 J/m² where at most 0.45 was allowed, on 4 independent changes where 8 were needed", "least_change_taken_as_resolved": "1.5 J/m²"}}}, "work_of_adhesion_J_per_m2": 0.6, "work_to_part_J_per_m2": 1.21, "work_to_part_before_sides_relax_J_per_m2": 1.37, "work_to_part_by_PET_MAD_J_per_m2": 0.84, "given_back_as_sides_relax_J_per_m2": {"film": 0.07, "ceramic": 0.09}, "contact_angle_degrees": 0, "metal_surface_energy_J_per_m2": 0.3, "ceramic_surface_energy_mean_of_both_faces_J_per_m2": 2.63, "first_layer_above_highest_ceramic_atom_angstrom": 2.25, "first_layer_to_nearest_ceramic_atom": {"Sb–Mo": {"least_angstrom": 2.71, "mean_angstrom": 2.82, "film_atoms": 6, "film_atoms_near_the_least": 6, "near_means_within_angstrom": 0.35}, "Sb–N": {"least_angstrom": 2.82, "mean_angstrom": 3.23, "film_atoms": 6, "film_atoms_near_the_least": 2, "near_means_within_angstrom": 0.35}}, "in_the_top_angstrom_of_a_cell_of_the_bare_face": "1 N and 1 Mo", "area_angstrom2": 95.3, "film_principal_strains": [0.0385, -0.0573], "angle_as_laid_between_film_shortest_in_plane_bond_and_face_shortest_repeat_degrees": 0.0, "k_mesh": [6, 1, 1], "crystals": ["Mo₂N is indexed in I41/amd, with a = 4.248 Å, c = 7.903 Å, as DFT relaxed it. It started from the Crystallography Open Database's entry 1541975, which PET-MAD relaxed first.", "Sb is indexed in R-3m, with a = 4.328 Å, c = 11.344 Å, as DFT relaxed it. It started from the Crystallography Open Database's entry 9009655, which PET-MAD relaxed first."], "structure_relaxed_by_PET_MAD": {"cell_angstrom": [[1.818, 3.839, 0.0], [-19.365, 11.518, 0.0], [0.0, 0.0, 32.772]], "elements": ["Mo", "Mo", "Mo", "Mo", "Mo", "N", "N", "N", "N", "N", "N", "N", "N", "N", "N", "Mo", "Mo", "Mo", "Mo", "Mo", "Mo", "Mo", "Mo", "Mo", "Mo", "Mo", "Mo", "Mo", "Mo", "Mo", "Mo", "Mo", "Mo", "Mo", "Mo", "N", "N", "N", "N", "N", "N", "N", "N", "N", "N", "Mo", "Mo", "Mo", "Mo", "Mo", "Mo", "Mo", "Mo", "Mo", "Mo", "Mo", "Mo", "Mo", "Mo", "Mo", "Mo", "Mo", "Mo", "Mo", "Mo", "N", "N", "N", "N", "N", "N", "N", "N", "N", "N", "Mo", "Mo", "Mo", "Mo", "Mo", "Mo", "Mo", "Mo", "Mo", "Mo", "Mo", "Mo", "Mo", "Mo", "Mo", "Sb", "Sb", "Sb", "Sb", "Sb", "Sb", "Sb", "Sb", "Sb", "Sb", "Sb", "Sb", "Sb", "Sb", "Sb", "Sb", "Sb", "Sb", "Sb", "Sb", "Sb", "Sb", "Sb", "Sb", "Sb", "Sb", "Sb", "Sb", "Sb", "Sb", "Sb", "Sb", "Sb", "Sb", "Sb", "Sb"], "positions_angstrom": [[1.42, 4.019, 5.693], [-3.543, 4.019, 5.693], [-6.689, 7.858, 5.693], [-11.653, 7.858, 5.693], [-14.799, 11.698, 5.693], [0.513, 2.096, 5.5], [-2.633, 5.936, 5.5], [-7.597, 5.936, 5.5], [-10.743, 9.775, 5.5], [-15.707, 9.775, 5.5], [-0.263, 4.812, 6.407], [-5.227, 4.812, 6.407], [-8.373, 8.652, 6.407], [-13.336, 8.652, 6.407], [-16.482, 12.491, 6.407], [-1.127, 2.87, 6.519], [-4.273, 6.709, 6.519], [-9.237, 6.709, 6.519], [-12.383, 10.548, 6.519], [-17.347, 10.548, 6.519], [-1.851, 5.567, 7.386], [-6.815, 5.567, 7.386], [-9.961, 9.407, 7.386], [-14.924, 9.407, 7.386], [-18.07, 13.246, 7.386], [0.803, 4.306, 8.244], [-4.16, 4.306, 8.244], [-7.306, 8.146, 8.244], [-12.27, 8.146, 8.244], [-15.416, 11.985, 8.244], [-1.637, 3.115, 9.161], [-4.783, 6.954, 9.161], [-9.746, 6.954, 9.161], [-12.893, 10.793, 9.161], [-17.856, 10.793, 9.161], [-0.841, 5.085, 9.241], [-5.805, 5.085, 9.241], [-8.951, 8.924, 9.241], [-13.915, 8.924, 9.241], [-17.061, 12.764, 9.241], [1.642, 3.922, 10.17], [-3.321, 3.922, 10.17], [-6.467, 7.762, 10.17], [-11.431, 7.762, 10.17], [-14.577, 11.601, 10.17], [0.646, 2.044, 10.222], [-2.5, 5.883, 10.222], [-7.464, 5.883, 10.222], [-10.61, 9.723, 10.222], [-15.574, 9.723, 10.222], [-0.058, 4.728, 11.174], [-4.995, 4.716, 11.187], [-8.177, 8.583, 11.164], [-13.118, 8.557, 11.21], [-16.263, 12.389, 11.182], [-2.27, 3.404, 12.066], [-5.383, 7.256, 11.967], [-10.428, 7.275, 12.079], [-13.536, 11.096, 12.022], [-18.47, 11.095, 11.961], [0.071, 2.321, 12.831], [-3.035, 6.139, 12.997], [-8.052, 6.191, 12.784], [-11.204, 10.009, 13.077], [-16.192, 9.999, 12.996], [0.998, 4.176, 12.869], [-3.946, 4.211, 12.947], [-7.115, 8.045, 12.838], [-12.107, 8.073, 13.009], [-15.22, 11.866, 12.924], [-1.819, 2.563, 15.489], [-5.739, 6.084, 15.714], [-8.046, 10.284, 15.477], [-13.72, 9.985, 15.753], [-17.044, 13.694, 15.788], [-0.455, 5.075, 13.989], [-5.59, 4.906, 13.955], [-8.588, 8.953, 13.956], [-13.734, 8.796, 14.02], [-16.839, 12.564, 13.996], [-19.159, 11.41, 14.567], [-3.015, 3.851, 14.752], [-6.128, 7.639, 14.548], [-11.148, 7.676, 14.797], [-14.285, 11.487, 14.693], [0.103, 2.18, 15.553], [-3.777, 6.268, 15.493], [-7.972, 6.022, 15.577], [-11.756, 10.118, 15.629], [-16.868, 9.995, 15.6], [-15.007, 15.401, 17.943], [-10.535, 15.916, 17.847], [-27.608, 24.311, 17.744], [-25.014, 20.928, 18.256], [-20.373, 21.683, 18.069], [-17.616, 18.577, 18.207], [-12.883, 16.77, 19.416], [-10.419, 13.529, 19.507], [-27.423, 21.9, 19.425], [-22.798, 22.321, 19.654], [-20.074, 19.253, 19.591], [-17.325, 16.117, 19.646], [-15.442, 17.372, 21.981], [-12.82, 14.173, 21.981], [-10.198, 10.974, 21.981], [-25.125, 23.131, 21.981], [-22.503, 19.932, 21.981], [-19.881, 16.732, 21.981], [-15.174, 15.026, 23.491], [-10.735, 15.666, 23.491], [-27.478, 23.984, 23.491], [-24.857, 20.785, 23.491], [-20.417, 21.425, 23.491], [-17.796, 18.225, 23.491], [-13.088, 16.519, 25.762], [-10.467, 13.32, 25.762], [-27.21, 21.638, 25.762], [-22.771, 22.278, 25.762], [-20.149, 19.078, 25.762], [-17.528, 15.879, 25.762], [-15.442, 17.372, 27.272], [-12.82, 14.173, 27.272], [-10.198, 10.974, 27.272], [-25.125, 23.131, 27.272], [-22.503, 19.932, 27.272], [-19.881, 16.732, 27.272]]}, "structure_relaxed_by_DFT": {"cell_angstrom": [[1.818, 3.839, 0.0], [-19.365, 11.518, 0.0], [0.0, 0.0, 32.772]], "elements": ["Mo", "Mo", "Mo", "Mo", "Mo", "N", "N", "N", "N", "N", "N", "N", "N", "N", "N", "Mo", "Mo", "Mo", "Mo", "Mo", "Mo", "Mo", "Mo", "Mo", "Mo", "Mo", "Mo", "Mo", "Mo", "Mo", "Mo", "Mo", "Mo", "Mo", "Mo", "N", "N", "N", "N", "N", "N", "N", "N", "N", "N", "Mo", "Mo", "Mo", "Mo", "Mo", "Mo", "Mo", "Mo", "Mo", "Mo", "Mo", "Mo", "Mo", "Mo", "Mo", "Mo", "Mo", "Mo", "Mo", "Mo", "N", "N", "N", "N", "N", "N", "N", "N", "N", "N", "Mo", "Mo", "Mo", "Mo", "Mo", "Mo", "Mo", "Mo", "Mo", "Mo", "Mo", "Mo", "Mo", "Mo", "Mo", "Sb", "Sb", "Sb", "Sb", "Sb", "Sb", "Sb", "Sb", "Sb", "Sb", "Sb", "Sb", "Sb", "Sb", "Sb", "Sb", "Sb", "Sb", "Sb", "Sb", "Sb", "Sb", "Sb", "Sb", "Sb", "Sb", "Sb", "Sb", "Sb", "Sb", "Sb", "Sb", "Sb", "Sb", "Sb", "Sb"], "positions_angstrom": [[1.42, 4.019, 5.693], [-3.543, 4.019, 5.693], [-6.689, 7.858, 5.693], [-11.653, 7.858, 5.693], [-14.799, 11.698, 5.693], [0.513, 2.096, 5.5], [-2.633, 5.936, 5.5], [-7.597, 5.936, 5.5], [-10.743, 9.775, 5.5], [-15.707, 9.775, 5.5], [-0.263, 4.812, 6.407], [-5.227, 4.812, 6.407], [-8.373, 8.652, 6.407], [-13.336, 8.652, 6.407], [-16.482, 12.491, 6.407], [-1.127, 2.87, 6.519], [-4.273, 6.709, 6.519], [-9.237, 6.709, 6.519], [-12.383, 10.548, 6.519], [-17.347, 10.548, 6.519], [-1.851, 5.567, 7.386], [-6.815, 5.567, 7.386], [-9.961, 9.407, 7.386], [-14.924, 9.407, 7.386], [-18.07, 13.246, 7.386], [0.803, 4.306, 8.244], [-4.16, 4.306, 8.244], [-7.306, 8.146, 8.244], [-12.27, 8.146, 8.244], [-15.416, 11.985, 8.244], [-1.637, 3.115, 9.161], [-4.783, 6.954, 9.161], [-9.746, 6.954, 9.161], [-12.893, 10.793, 9.161], [-17.856, 10.793, 9.161], [-0.841, 5.085, 9.241], [-5.805, 5.085, 9.241], [-8.951, 8.924, 9.241], [-13.915, 8.924, 9.241], [-17.061, 12.764, 9.241], [1.642, 3.922, 10.17], [-3.321, 3.922, 10.17], [-6.467, 7.762, 10.17], [-11.431, 7.762, 10.17], [-14.577, 11.601, 10.17], [0.646, 2.044, 10.222], [-2.5, 5.883, 10.222], [-7.464, 5.883, 10.222], [-10.61, 9.723, 10.222], [-15.574, 9.723, 10.222], [-0.042, 4.735, 11.145], [-4.974, 4.721, 11.167], [-8.156, 8.575, 11.135], [-13.089, 8.567, 11.187], [-16.234, 12.409, 11.166], [-2.276, 3.404, 12.022], [-5.38, 7.247, 11.945], [-10.404, 7.254, 12.034], [-13.511, 11.094, 12.004], [-18.475, 11.09, 11.952], [0.029, 2.347, 12.834], [-3.015, 6.131, 13.02], [-8.074, 6.195, 12.774], [-11.175, 10.004, 13.078], [-16.179, 10.002, 12.955], [0.971, 4.194, 12.859], [-3.937, 4.174, 12.969], [-7.124, 8.032, 12.832], [-12.072, 8.058, 13.006], [-15.218, 11.834, 12.923], [-1.844, 2.518, 15.523], [-5.779, 6.074, 15.676], [-8.072, 10.195, 15.492], [-13.692, 9.95, 15.697], [-17.053, 13.695, 15.72], [-0.456, 5.093, 13.997], [-5.598, 4.916, 13.91], [-8.564, 8.941, 13.947], [-13.713, 8.785, 14.006], [-16.845, 12.556, 13.957], [-19.146, 11.429, 14.538], [-3.081, 3.834, 14.787], [-6.115, 7.637, 14.544], [-11.158, 7.667, 14.797], [-14.265, 11.488, 14.695], [0.095, 2.195, 15.534], [-3.805, 6.23, 15.496], [-7.999, 5.993, 15.58], [-11.748, 10.123, 15.591], [-16.88, 10.038, 15.527], [-15.028, 15.284, 17.972], [-10.73, 15.874, 17.801], [-27.816, 24.144, 17.654], [-25.042, 20.828, 18.193], [-20.367, 21.554, 18.02], [-17.624, 18.482, 18.16], [-12.978, 16.691, 19.505], [-10.59, 13.448, 19.431], [-27.557, 21.703, 19.294], [-22.816, 22.209, 19.552], [-20.055, 19.154, 19.545], [-17.333, 16.027, 19.595], [-15.471, 17.294, 21.832], [-12.849, 14.094, 21.832], [-10.228, 10.895, 21.832], [-25.154, 23.053, 21.832], [-22.532, 19.853, 21.832], [-19.91, 16.654, 21.832], [-15.203, 14.948, 23.342], [-10.764, 15.588, 23.342], [-27.507, 23.906, 23.342], [-24.886, 20.706, 23.342], [-20.446, 21.346, 23.342], [-17.825, 18.147, 23.342], [-13.117, 16.441, 25.613], [-10.496, 13.241, 25.613], [-27.239, 21.56, 25.613], [-22.8, 22.2, 25.613], [-20.178, 19.0, 25.613], [-17.557, 15.801, 25.613], [-15.471, 17.294, 27.123], [-12.849, 14.094, 27.123], [-10.228, 10.895, 27.123], [-25.154, 23.053, 27.123], [-22.532, 19.853, 27.123], [-19.91, 16.654, 27.123]]}, "work_of_adhesion_is_capped": "The calculated work to part is larger than the metal's own work of cohesion, so the work of adhesion is the latter. The work to part is the interface's, and a margin of under about 0.1 J/m² doesn't settle which would break first.", "run_times": ["search of a film's placings with PET-MAD (126 atoms): 109 s on 16 vCPUs (AMD EPYC).", "r²SCAN+rVV10 relaxation of a slab, 5 runs (36 to 126 atoms): 32 to 328 s each on 16 vCPUs (AMD EPYC, Intel Xeon)."]}